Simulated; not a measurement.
{"formula": "Mg9Si5", "space_group": "P6_3/m", "property": "shifts of the vibrations at Γ with pressure", "method": {"name": "harmonic modes at Γ, from force constants by perturbation theory in r²SCAN, in cells with 1% less and more volume, with the shape and atoms relaxed", "program": "The DFT code, with our own scripts for the modes and their slopes", "known_error": "In our tests on 14 insulators without moments, half of 62 measured slopes, all under 10 cm⁻¹ per GPa, were met within 0.4, and nine in ten within 1.1."}, "notes": ["A Grüneisen parameter is −d ln ν/d ln V, and a slope is that times the frequency over the bulk modulus, both at zero pressure and 0 K.", "In our tests, two codes' Grüneisen parameters differed by up to 0.15 for lines above 170 cm⁻¹, and mostly by up to 0.4 for those from 90 to 150, and none under 90 was compared. For a line near 90 cm⁻¹ that pressure softens fast, they were −5.9 and −4.4.", "Polar modes are taken at their transverse frequencies.", "In our tests on 20 non-magnetic metals in r²SCAN, 1.5 times the k-points along each axis changed the highest line's Grüneisen parameter by 3% or less in 18, and by 10 and 14% in the other two.", "The k-points can move a metal's low modes far: in our tests a denser mesh raised one by half in one metal, and made a large imaginary one real in another."], "caution": "The crystal's structure or ground state is in some doubt; see the notes after the results.", "values": {"highest_mode_slope_cm-1_per_GPa": 7.9, "highest_mode_gruneisen_parameter": 1.42, "least_gruneisen_parameter_of_modes_from_50_cm-1": -0.2, "modes": [{"frequency_cm-1": 65, "symmetry": "Au", "allowed_in": "infrared", "gruneisen_parameter": 1.2, "slope_cm-1_per_GPa": 1.3, "kinetic_energy_and_motion": "Si 81%, Mg 19%"}, {"frequency_cm-1": 78, "symmetry": "E2g", "allowed_in": "Raman", "gruneisen_parameter": 1.5, "slope_cm-1_per_GPa": 1.9, "kinetic_energy_and_motion": "Mg 73%, Si 27%"}, {"frequency_cm-1": 95, "symmetry": "E2u", "allowed_in": "neither Raman nor infrared", "gruneisen_parameter": 2.1, "slope_cm-1_per_GPa": 3.1, "kinetic_energy_and_motion": "Mg 52%, Si 48%"}, {"frequency_cm-1": 112, "symmetry": "Bu", "allowed_in": "neither Raman nor infrared", "gruneisen_parameter": -0.2, "slope_cm-1_per_GPa": -0.4, "kinetic_energy_and_motion": "Si 53%, Mg 47%"}, {"frequency_cm-1": 132, "symmetry": "E1u", "allowed_in": "infrared", "gruneisen_parameter": 2.6, "slope_cm-1_per_GPa": 5.5, "kinetic_energy_and_motion": "Mg 95%"}, {"frequency_cm-1": 139, "symmetry": "E1g", "allowed_in": "Raman", "gruneisen_parameter": 1.7, "slope_cm-1_per_GPa": 3.8, "kinetic_energy_and_motion": "Mg 77%, Si 23%"}, {"frequency_cm-1": 150, "symmetry": "E2g", "allowed_in": "Raman", "gruneisen_parameter": 1.9, "slope_cm-1_per_GPa": 4.5, "kinetic_energy_and_motion": "Mg 97%"}, {"frequency_cm-1": 160, "symmetry": "E2u", "allowed_in": "neither Raman nor infrared", "gruneisen_parameter": 2.3, "slope_cm-1_per_GPa": 6.0, "kinetic_energy_and_motion": "Mg 95%"}, {"frequency_cm-1": 160, "symmetry": "Ag", "allowed_in": "Raman", "gruneisen_parameter": 1.8, "slope_cm-1_per_GPa": 4.6, "kinetic_energy_and_motion": "Mg 94%"}, {"frequency_cm-1": 161, "symmetry": "Bg", "allowed_in": "neither Raman nor infrared", "gruneisen_parameter": 1.0, "slope_cm-1_per_GPa": 2.5, "kinetic_energy_and_motion": "Mg 71%, Si 29%"}, {"frequency_cm-1": 162, "symmetry": "Bu", "allowed_in": "neither Raman nor infrared", "gruneisen_parameter": 1.4, "slope_cm-1_per_GPa": 3.6, "kinetic_energy_and_motion": "Si 51%, Mg 49%"}, {"frequency_cm-1": 168, "symmetry": "E2g", "allowed_in": "Raman", "gruneisen_parameter": 1.8, "slope_cm-1_per_GPa": 4.8, "kinetic_energy_and_motion": "Mg 84%, Si 16%"}, {"frequency_cm-1": 171, "symmetry": "Bu", "allowed_in": "neither Raman nor infrared", "gruneisen_parameter": 2.18, "slope_cm-1_per_GPa": 6.0, "kinetic_energy_and_motion": "Mg 94%"}, {"frequency_cm-1": 171, "symmetry": "E1g", "allowed_in": "Raman", "gruneisen_parameter": 1.9, "slope_cm-1_per_GPa": 5.2, "kinetic_energy_and_motion": "Mg 92%"}, {"frequency_cm-1": 175, "symmetry": "E1u", "allowed_in": "infrared", "gruneisen_parameter": 1.58, "slope_cm-1_per_GPa": 4.4, "kinetic_energy_and_motion": "Mg 87%"}, {"frequency_cm-1": 181, "symmetry": "Ag", "allowed_in": "Raman", "gruneisen_parameter": 1.29, "slope_cm-1_per_GPa": 3.7, "kinetic_energy_and_motion": "Mg 91%"}, {"frequency_cm-1": 186, "symmetry": "E2u", "allowed_in": "neither Raman nor infrared", "gruneisen_parameter": 1.52, "slope_cm-1_per_GPa": 4.5, "kinetic_energy_and_motion": "Mg 95%"}, {"frequency_cm-1": 190, "symmetry": "Bg", "allowed_in": "neither Raman nor infrared", "gruneisen_parameter": 1.37, "slope_cm-1_per_GPa": 4.2, "kinetic_energy_and_motion": "Mg 68%, Si 32%"}, {"frequency_cm-1": 191, "symmetry": "E1u", "allowed_in": "infrared", "gruneisen_parameter": 1.23, "slope_cm-1_per_GPa": 3.8, "kinetic_energy_and_motion": "Mg 68%, Si 32%"}, {"frequency_cm-1": 193, "symmetry": "Ag", "allowed_in": "Raman", "gruneisen_parameter": 1.21, "slope_cm-1_per_GPa": 3.8, "kinetic_energy_and_motion": "Mg 91%"}, {"frequency_cm-1": 197, "symmetry": "Bu", "allowed_in": "neither Raman nor infrared", "gruneisen_parameter": 1.86, "slope_cm-1_per_GPa": 5.9, "kinetic_energy_and_motion": "Mg 74%, Si 26%"}, {"frequency_cm-1": 201, "symmetry": "E1g", "allowed_in": "Raman", "gruneisen_parameter": 1.19, "slope_cm-1_per_GPa": 3.9, "kinetic_energy_and_motion": "Mg 76%, Si 24%"}, {"frequency_cm-1": 201, "symmetry": "E1u", "allowed_in": "infrared", "gruneisen_parameter": 1.13, "slope_cm-1_per_GPa": 3.6, "kinetic_energy_and_motion": "Mg 73%, Si 27%"}, {"frequency_cm-1": 203, "symmetry": "E2u", "allowed_in": "neither Raman nor infrared", "gruneisen_parameter": 0.93, "slope_cm-1_per_GPa": 3.0, "kinetic_energy_and_motion": "Mg 64%, Si 36%"}, {"frequency_cm-1": 206, "symmetry": "Au", "allowed_in": "infrared", "gruneisen_parameter": 1.82, "slope_cm-1_per_GPa": 6.0, "kinetic_energy_and_motion": "Mg 85%, Si 15%"}, {"frequency_cm-1": 207, "symmetry": "E2g", "allowed_in": "Raman", "gruneisen_parameter": 0.95, "slope_cm-1_per_GPa": 3.2, "kinetic_energy_and_motion": "Mg 57%, Si 43%"}, {"frequency_cm-1": 209, "symmetry": "Bg", "allowed_in": "neither Raman nor infrared", "gruneisen_parameter": 1.34, "slope_cm-1_per_GPa": 4.5, "kinetic_energy_and_motion": "Mg 79%, Si 21%"}, {"frequency_cm-1": 217, "symmetry": "Au", "allowed_in": "infrared", "gruneisen_parameter": 1.35, "slope_cm-1_per_GPa": 4.7, "kinetic_energy_and_motion": "Mg 88%"}, {"frequency_cm-1": 224, "symmetry": "E1g", "allowed_in": "Raman", "gruneisen_parameter": 1.22, "slope_cm-1_per_GPa": 4.4, "kinetic_energy_and_motion": "Mg 58%, Si 42%"}, {"frequency_cm-1": 227, "symmetry": "Au", "allowed_in": "infrared", "gruneisen_parameter": 1.78, "slope_cm-1_per_GPa": 6.5, "kinetic_energy_and_motion": "Si 55%, Mg 45%"}, {"frequency_cm-1": 228, "symmetry": "Bu", "allowed_in": "neither Raman nor infrared", "gruneisen_parameter": 1.25, "slope_cm-1_per_GPa": 4.6, "kinetic_energy_and_motion": "Mg 99%"}, {"frequency_cm-1": 231, "symmetry": "E2g", "allowed_in": "Raman", "gruneisen_parameter": 1.31, "slope_cm-1_per_GPa": 4.9, "kinetic_energy_and_motion": "Mg 67%, Si 33%"}, {"frequency_cm-1": 246, "symmetry": "Bg", "allowed_in": "neither Raman nor infrared", "gruneisen_parameter": 1.67, "slope_cm-1_per_GPa": 6.6, "kinetic_energy_and_motion": "Mg 53%, Si 47%"}, {"frequency_cm-1": 265, "symmetry": "Ag", "allowed_in": "Raman", "gruneisen_parameter": 1.59, "slope_cm-1_per_GPa": 6.8, "kinetic_energy_and_motion": "Mg 58%, Si 42%"}, {"frequency_cm-1": 266, "symmetry": "E1u", "allowed_in": "infrared", "gruneisen_parameter": 1.59, "slope_cm-1_per_GPa": 6.8, "kinetic_energy_and_motion": "Si 71%, Mg 29%"}, {"frequency_cm-1": 270, "symmetry": "E2g", "allowed_in": "Raman", "gruneisen_parameter": 1.57, "slope_cm-1_per_GPa": 6.8, "kinetic_energy_and_motion": "Si 75%, Mg 25%"}, {"frequency_cm-1": 273, "symmetry": "E2u", "allowed_in": "neither Raman nor infrared", "gruneisen_parameter": 1.71, "slope_cm-1_per_GPa": 7.5, "kinetic_energy_and_motion": "Si 55%, Mg 45%"}, {"frequency_cm-1": 275, "symmetry": "E1g", "allowed_in": "Raman", "gruneisen_parameter": 1.55, "slope_cm-1_per_GPa": 6.8, "kinetic_energy_and_motion": "Si 57%, Mg 43%"}, {"frequency_cm-1": 278, "symmetry": "Ag", "allowed_in": "Raman", "gruneisen_parameter": 1.34, "slope_cm-1_per_GPa": 6.0, "kinetic_energy_and_motion": "Mg 71%, Si 29%"}, {"frequency_cm-1": 282, "symmetry": "Bu", "allowed_in": "neither Raman nor infrared", "gruneisen_parameter": 1.31, "slope_cm-1_per_GPa": 6.0, "kinetic_energy_and_motion": "Mg 70%, Si 30%"}, {"frequency_cm-1": 284, "symmetry": "E2g", "allowed_in": "Raman", "gruneisen_parameter": 1.56, "slope_cm-1_per_GPa": 7.1, "kinetic_energy_and_motion": "Si 53%, Mg 47%"}, {"frequency_cm-1": 284, "symmetry": "E1u", "allowed_in": "infrared", "gruneisen_parameter": 1.67, "slope_cm-1_per_GPa": 7.6, "kinetic_energy_and_motion": "Si 58%, Mg 42%"}, {"frequency_cm-1": 286, "symmetry": "Au", "allowed_in": "infrared", "gruneisen_parameter": 1.51, "slope_cm-1_per_GPa": 6.9, "kinetic_energy_and_motion": "Mg 67%, Si 33%"}, {"frequency_cm-1": 296, "symmetry": "Bg", "allowed_in": "neither Raman nor infrared", "gruneisen_parameter": 1.58, "slope_cm-1_per_GPa": 7.5, "kinetic_energy_and_motion": "Mg 86%"}, {"frequency_cm-1": 308, "symmetry": "Ag", "allowed_in": "Raman", "gruneisen_parameter": 1.39, "slope_cm-1_per_GPa": 6.9, "kinetic_energy_and_motion": "Mg 81%, Si 19%"}, {"frequency_cm-1": 316, "symmetry": "E2u", "allowed_in": "neither Raman nor infrared", "gruneisen_parameter": 1.61, "slope_cm-1_per_GPa": 8.2, "kinetic_energy_and_motion": "Si 51%, Mg 49%"}, {"frequency_cm-1": 317, "symmetry": "Bu", "allowed_in": "neither Raman nor infrared", "gruneisen_parameter": 1.46, "slope_cm-1_per_GPa": 7.4, "kinetic_energy_and_motion": "Mg 67%, Si 33%"}, {"frequency_cm-1": 319, "symmetry": "E1u", "allowed_in": "infrared", "gruneisen_parameter": 1.57, "slope_cm-1_per_GPa": 8.0, "kinetic_energy_and_motion": "Si 55%, Mg 45%"}, {"frequency_cm-1": 320, "symmetry": "Ag", "allowed_in": "Raman", "gruneisen_parameter": 1.24, "slope_cm-1_per_GPa": 6.4, "kinetic_energy_and_motion": "Si 85%; stretches Si–Si"}, {"frequency_cm-1": 320, "symmetry": "Bg", "allowed_in": "neither Raman nor infrared", "gruneisen_parameter": 1.24, "slope_cm-1_per_GPa": 6.4, "kinetic_energy_and_motion": "Si 93%; stretches Si–Si"}, {"frequency_cm-1": 333, "symmetry": "Au", "allowed_in": "infrared", "gruneisen_parameter": 1.59, "slope_cm-1_per_GPa": 8.5, "kinetic_energy_and_motion": "Si 64%, Mg 36%"}, {"frequency_cm-1": 338, "symmetry": "E1g", "allowed_in": "Raman", "gruneisen_parameter": 1.52, "slope_cm-1_per_GPa": 8.2, "kinetic_energy_and_motion": "Mg 54%, Si 46%"}, {"frequency_cm-1": 347, "symmetry": "Bg", "allowed_in": "neither Raman nor infrared", "gruneisen_parameter": 1.46, "slope_cm-1_per_GPa": 8.2, "kinetic_energy_and_motion": "Si 64%, Mg 36%"}, {"frequency_cm-1": 348, "symmetry": "E2g", "allowed_in": "Raman", "gruneisen_parameter": 1.42, "slope_cm-1_per_GPa": 7.9, "kinetic_energy_and_motion": "Mg 50%, Si 50%"}], "bulk_modulus_GPa": 62, "percent_change_of_axes_for_1_percent_of_volume": {"a": 0.32, "c": 0.35}}, "structure": {"cell": {"a": 7.14, "c": 12.289}, "sites": [["Mg", "6h", 0.3457, 0.0719, 0.25], ["Mg", "12i", 0.0841, 0.6787, 0.0832], ["Si", "2c", "1/3", "2/3", 0.25], ["Si", "4e", 0, 0, 0.1006], ["Si", "4f", "1/3", "2/3", 0.587]], "relaxed_in": "r²SCAN", "starting_structure": "a calculated one from the Materials Project"}, "ground_state": {"method": "r²SCAN", "program": "dft", "energy_above_hull_meV_per_atom": 70, "magnetic_order": "none"}, "notes_on_the_results": {"notes": ["A separate calculation of its harmonic spectrum, by frozen waves, found no imaginary mode at its own wavevectors.", "The remaining notes are on the crystal's structure and ground state.", "Learned potentials relaxed some other structures of this formula and put them higher, and DFT didn't calculate them, so one may still be lower.", "In r²SCAN, a gap as narrow as this crystal's is often half the real one, or less."]}, "run_times": {"this_property": ["r²SCAN relaxation in a fixed cell, 5 runs (28 atoms, 81 k-points): from 9 s (1 step) to 13 s (3 steps) on 16 vCPUs (AMD EPYC), summing to 53 s.", "r²SCAN DFPT Γ-point phonons with their ground state, 3 runs (28 atoms, 196 k-points): 41 to 48 min each on 16 vCPUs (AMD EPYC), summing to 2.2 h.", "Together these used 36 vCPU-hours."]}}